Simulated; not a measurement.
{"formula": "Pu", "space_group": "P6_3/mmc", "property": "optical response and colour of a metal", "method": {"name": "r²SCAN", "program": "dft", "known_error": "In our tests on 21 metals, its reflectance near 633 nm missed the measured one by 4 percentage points in the median, but by 19 to 28 in copper, TiN and AuAl₂, and in an earlier test by 38 in VN."}, "notes": ["The spectrum is that of independent particles, without local fields or spin–orbit coupling. The free electrons' damping isn't calculated, but taken as 0.1 eV. The transitions between bands are smeared by 0.1 eV, and their lifetimes, which would smooth peaks and dips, are left out.", "A reflectance is a flat surface's at normal incidence, and the colour is that of its mirror reflection in daylight. They and ε are means over polarisations. The film is free-standing and has that mean ε, and the sunlight is AM1.5G. The sphere is far smaller than the wavelength, and a value for a range is a mean over photon energy.", "The lowest plasmon is taken as the first energy at which ε₁ rises through zero with an ε₂ under 2, or under 5 if that zero is sharp. The strongest peak of energy loss can lie far higher. Over 8 eV ε₁ often grazes zero, so the plasmon can be many eV wide, and another zero could have counted. Its energy hasn't been tested against measurement.", "The remaining notes are on the crystal's structure and ground state.", "A partly filled 5f shell has several states in r²SCAN, and a calculation can end in one that is up to 0.1 eV per atom above the lowest, with another gap and another ranking of the magnetic orders. In our tests, r²SCAN's volumes for metals with moments on plutonium ran from 6% too small to 10% too large.", "The ground state's moments on plutonium are the spins alone, without the orbital moments that spin–orbit coupling brings. The real moments on plutonium, and their order, may be quite different, and in many such metals they vanish.", "DFT can miss strong correlation in the 5f bands of plutonium, so the real states at the Fermi level may be quite different.", "r²SCAN can give a metal moments that are too large, or that the real one lacks, and can choose the wrong order."], "caution": "Some of these results are doubtful; see the notes after them.", "structure": {"cell": {"a": 6.605, "c": 5.373}, "sites": [["Pu", "2c", "1/3", "2/3", 0.25], ["Pu", "6h", 0.831, 0.662, 0.25]], "relaxed_in": "r²SCAN", "starting_structure": "a calculated one from the Materials Project"}, "values": {"unscreened_plasma_energy_of_free_electrons_eV": 2.19, "least_unscreened_plasma_energy_over_polarisations_eV": 1.87, "polarisation_of_plasmon_and_onset": "along c", "lowest_plasmon_eV": 11.97, "interband_onset_eV": null, "reflectance_percent": {"450 nm": 64, "550 nm": 64, "633 nm": 68, "650 nm": 68}, "permittivity_at_633_nm": {"ε1": -12, "ε2": 31}, "interband_ε2": {"0.5 eV": 147, "0.75 eV": 95, "1 eV": 82, "1.25 eV": 62, "1.5 eV": 48, "2 eV": 30, "3 eV": 21, "5 eV": 7.9}, "plasmonic_quality_−ε1/ε2_at_633_nm": 0.37, "colour_CIELAB": {"L*": 84, "a*": 2, "b*": 1, "C*": 2}, "sunlight_absorbed_by_an_opaque_piece_percent": 30, "daylight_through_a_10_nm_film_percent": 14, "width_of_hyperbolic_range_eV": 0.0, "absorption_of_a_small_sphere_in_water_um2_per_um3": {"400 to 700 nm": 9.7, "700 to 1350 nm": 2.6}, "mean_interband_ε2_from_800_to_2500_nm": 81}, "ground_state": {"method": "r²SCAN", "program": "dft", "energy_above_hull_meV_per_atom": 55, "magnetic_order": "antiferromagnetic"}, "notes_on_the_results": {"notes": ["The free electrons' plasma energy is 2.19 eV (1.9 across c and 2.6 along c). The plasmon is given for light polarised along c, where the crystal conducts best. That polarisation's ε₁ first rises through zero at 0.59 eV, but with an ε₂ of 120 that is too damped to count as a plasmon. The lowest zero that is sharp, or has little loss, is the plasmon at 11.97 eV.", "For light polarised along c, the ε₂ of the transitions between bands is already over 1 at 0.3 eV, the lowest energy that is looked at, so no onset is given. A clear window, in which it stays under 1 just above the plasmon, is looked for only where the plasmon lies under 5 eV.", "At 633 nm, depending on the polarisation, the reflectance runs from 65 to 69%, a contrast of 4 points.", "The absorption of a small sphere of it in water has no strong, clear peak between 0.5 and 5 eV, but rises to 57 μm² per μm³ by 5 eV. The sphere's plasmon needs ε₁ near −3.5 and a small ε₂.", "From 0.59 eV to 0.90 eV, ε₁ is negative for one polarisation and positive for another, and that is the widest of several such stretches. But to count as hyperbolic it has to be larger in size than ε₂ in both, and no such range is 0.05 eV wide. Within that stretch it comes nearest at 0.80 eV, where ε is −8.2 + 89i across c and 11 + 99i along c.", "These are the figures of the magnetic order that is given, and can change much with that order. The plasma energy and colour can be far off if the moments are false. Correlation, which makes the electrons of a narrow f band heavier, is left out, so the real plasma energies are probably lower. Its magnetic order, with its orbitals, has less symmetry than the structure, and so adds to any difference between polarisations. Domains, or warmth, would average that part out. r²SCAN misplaces the f levels of Pu, so the transitions from or to them are unreliable.", "The remaining notes are on the crystal's structure and ground state.", "The crystal's relaxation moved far from the starting structure.", "The crystal's relaxation began in space group P6_3/m with 8 atoms in the primitive cell, and ended within 0.03 Å of the higher symmetry of space group P6_3/mmc.", "The crystal lies 55 meV per atom above another structure of this formula, one from the Materials Project in space group C2/m.", "In its magnetic order, a distortion strains the crystal by up to 0.5% and shifts atoms by up to 0.10 Å, which is averaged out in the structure that is given."]}, "run_times": {"this_property": ["r²SCAN single point with independent-particle optics (8 atoms, 504 k-points, 153 empty bands, spin-polarised): 4.7 h on 16 vCPUs (AMD EPYC)."]}}